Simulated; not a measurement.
{"formula": "Mg6ZrO8", "space_group": "Fm-3m", "property": "point defect", "of": {"defect": "F on O's site", "site": ["O", "24e", 0.2404, 0, 0]}, "method": {"name": "HSE06 supercell at one k-point, with the atoms held where r²SCAN left them after a search in PBEsol, and corrected for its size", "program": "VASP 6.6.1, with our DFT code for the band gap and the permittivities, and pydefect 0.10.1 for the correction"}, "notes": ["Only the nearest neighbours are listed, so longer bonds may be left out.", "The remaining notes are on the crystal's structure and ground state.", "The gap in r²SCAN is typically 20 to 30% too narrow, by our tests."], "caution": "Some of these results are doubtful; see the notes after them.", "values": {"host_band_gap_eV": 6.21, "stable_charges": [1, 0], "further_charges_may_be_stable": true, "transition_levels": [{"charges": "+1/0", "above_valence_band_eV": null, "below_conduction_band_eV": null}]}, "structure": {"cell": {"a": 8.577}, "sites": [["Mg", "24d", 0, 0.25, 0.25], ["Zr", "4a", 0, 0, 0], ["O", "8c", 0.25, 0.25, 0.25], ["O", "24e", 0.2404, 0, 0]], "relaxed_in": "r²SCAN", "starting_structure": "a guess, made by putting other elements into a structure that a learned potential had relaxed, and scaling its cell"}, "ground_state": {"method": "r²SCAN", "program": "our DFT code", "energy_above_hull_meV_per_atom": 139, "magnetic_order": "none"}, "notes_on_the_results": {"notes": ["The perfect crystal gains by a distortion that a defect or a carrier set off in another calculation, so it is probably unstable at 0 K, and these numbers are for the undistorted form.", "Charges from +1 to −3 were calculated, in a supercell of 90 atoms whose images lie 10.5 Å apart. There, at one mean-value k-point, away from Γ, VASP relaxed 16 defect structures with PBEsol, and then, with r²SCAN, the best at each charge that the defect held. A relaxation stops, often at its first step in the second functional, once it is predicted to gain under 4 meV more in the first or 8 meV in the second, and that gain is counted. One that runs out of steps may have up to 50 meV left. The size correction (after Kumagai and Oba) uses a static permittivity of 12.2. Of two sites it is on the one that is lowest at a charge of +1, by 0.38 eV in PBEsol. Its other charges were started only there, and on another site its levels may differ.", "VASP then ran HSE06 on two of the defect's structures and on the perfect cell, with the atoms held. Those are the states that were stable in r²SCAN or might become so, and the hybrid hasn't tested any other charge. The valence-band top is the perfect cell's highest level, moved by r²SCAN's step from its k-point to the true top, and the gap of 6.2 eV is HSE06's by our DFT code.", "As the Fermi level rises through the gap, the defect's charge goes from +1 to 0. (+1/0) isn't settled: at a charge of 0, the study in r²SCAN, with self-interaction taken out, traps its electron, and the hybrid binds it less than that study does, and by under 0.6 eV if at all, on a structure from that study. It isn't known whether the defect can turn negative.", "Counting from the valence-band top, the study from r²SCAN's energies, in the same gap, has (+1/0) at 4.79 eV. That study's energy at a charge of 0 isn't plain r²SCAN's, whose self-interaction tends to spread a carrier. The trapped electron's energy is taken from its orbital, as calculated in the same structure without that carrier.", "At a charge of +1, it has 1 Zr at 2.23 Å and 4 Mg at 2.27 Å, where O had 1 Zr at 2.06 Å and 4 Mg at 2.15 Å.", "With self-interaction taken out, the study in r²SCAN traps an electron 1.42 eV from the conduction-band bottom, at a charge of 0. Methods can differ by half an eV or more on such a carrier, even on one structure.", "These further numbers aren't settled. A state at a charge of 0 isn't counted, since a carrier is bound less than in r²SCAN with its self-interaction taken out. If it is counted, then by HSE06's own states, at +1 and 0, (+1/0) lies 0.39 eV below the conduction-band bottom.", "No starting structure put a second electron into the first one's distortion, so a state with two may lie lower than any here, which would deepen its level or add one.", "HSE06 often makes so wide a gap too narrow, by a few tenths of an eV or, in the widest, by over 2 eV, so levels may lie further from one edge or both than is given, and one just inside the true gap may be missed."], "on_the_method": {"known_error": "Twenty donors' levels were 0.13 eV from measured ones on average, but the eight deeper than 0.1 eV were 0.3 off and the worst 1.2."}}, "run_times": {"this_property": ["Our DFT code, r²SCAN single point (15 atoms, 4×4×4 k-mesh): 4 s on 4 vCPUs (AMD EPYC).", "Our DFT code, HSE06 single point with band energies (15 atoms, 3×3×3 k-mesh, bands at 1 k-point): 13 s on 16 vCPUs (AMD EPYC).", "Our DFT code, r²SCAN single point with band energies (15 atoms, 5×5×5 k-mesh, bands at 4 k-points): 6 s on 4 vCPUs (AMD EPYC).", "Our DFT code, r²SCAN DFPT Γ-point phonons, permittivity and Born charges with their ground state (15 atoms, 4×4×4 k-mesh, further k-points of its own for the field's response): 17 s on 16 vCPUs (AMD EPYC).", "pydefect, finite-size charge corrections, 22 runs: 2 to 3 s each on 4 vCPUs (AMD EPYC), summing to 46 s.", "Its runs, timed or not, include those on the perfect crystal, and the semilocal search for the defect's structures."]}}